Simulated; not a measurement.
{"formula": "CuZr2S4", "space_group": "Fd-3m", "property": "surface energy and work function", "of": {"face": "(1 1 0)", "terminations": ["ZrS2, with CuZrS2 at 1.84 Å beneath it as cut", "CuZrS2, with ZrS2 at 1.84 Å beneath it as cut"]}, "method": {"name": "r²SCAN on a slab", "program": "dft", "known_error": "In our r²SCAN tests, work functions were 0.2 eV too low on average and up to 0.7 (37 faces of 16 crystals), and five elements' mean surface energies within 21% of measurement; compounds' are untested."}, "notes": ["The surface stress is rough: in our test on one face of a metal, it went from 0.8 to 1.9 N/m with the mesh and the thickness.", "The cut breaks 10.5 Zr–S (2.59 Å) and 2.6 Cu–S (2.28 Å) bonds per nm², for the two new faces together.", "The slab's two sides differ, so its energy and stress are their means, and any pair of numbers is in the order of the terminations.", "The slab is bare and stoichiometric. A learned potential (PET-OMat) chose its cut and starting positions, from which r²SCAN relaxed it, with its middle held. A reconstruction may have been missed, and no other thickness was tried."], "caution": "Some of these results are doubtful; see the notes after them.", "values": {"mean_surface_energy_J_per_m2": 1.01, "work_function_eV": [4.73, 4.54], "mean_tensile_surface_stress_averaged_over_directions_N_per_m": 0.5, "outer_atoms_move_out_from_slab_middle_A": [{"S": {"least": 0.05, "greatest": 0.32}, "Zr": -0.39}, {"Cu": -0.59, "Zr": -0.54, "S": 0.16}]}, "structure": {"origin_choice": 2, "cell": {"a": 10.405}, "sites": [["Cu", "8a", 0.125, 0.125, 0.125], ["Zr", "16d", 0.5, 0.5, 0.5], ["S", "32e", 0.2514, 0.2514, 0.2514]], "relaxed_in": "r²SCAN", "starting_structure": "a calculated one from the Materials Project", "slab": {"atoms": 42, "thickness_A": 11.0, "surface_cell": {"a": 7.36, "b": 10.4, "gamma": 90.0}}}, "ground_state": {"method": "r²SCAN", "program": "dft", "energy_above_hull_meV_per_atom": 0, "magnetic_order": "none"}, "notes_on_the_results": {"notes": ["Relaxing moves Cu atoms by up to 1.1 Å, so the values are of a face that has rearranged, and may no longer end as it was cut.", "Another cut of this face gives 0.99 J/m², as the mean of its two sides.", "Another cut of this face gives 1.01 J/m²."]}, "run_times": {"this_property": ["The learned potential PET-OMat, first guess at the structure, which DFT may not use (14 atoms): 11 s on 4 vCPUs (AMD EPYC).", "The learned potential PET-OMat, screening and relaxations of candidate slabs, 3 runs (at most 112 atoms): from 86 s (1 face) to 6.1 min (8 faces) on 16 vCPUs (AMD EPYC), summing to 9.5 min.", "r²SCAN relaxation in a fixed cell, 7 runs (cell with vacuum): from 25 s (28 atoms, 25 k-points, 5 steps) to 92 s (42 atoms, 20 k-points, 7 steps) on 16 vCPUs (AMD EPYC), summing to 7.3 min.", "r²SCAN single point, 10 runs: from 26 s (28 atoms, 64 k-points, cell with vacuum) to 2.4 min (28 atoms, 440 k-points) on 16 vCPUs (AMD EPYC), summing to 11 min.", "r²SCAN single point, 2 runs (14 atoms): 73 s (704 k-points) and 86 s (832 k-points) on 4 vCPUs (AMD EPYC).", "Together these used 7.6 vCPU-hours.", "These runs were for 7 cuts of its faces together."]}}